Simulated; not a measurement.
{"series": "Scattering at the faces of RuAl (CsCl type), with about 16 O atoms on each nm², laid at random and annealed", "what_changes": "the face", "about": "These values are gathered from the members' own records, and the series may have further members that aren't given here. A pair of members is compared in the methods that have both. The methods disagree on it if two put it in opposite orders, each by more than any stated margin, and it's otherwise too close to tell if one is within that margin. Signs are counted likewise. A percentage is null where the mean size is within the margin. Agreement between methods doesn't show that they're right.", "quantities": [{"quantity": "drift_lost", "methods_and_checks": ["Plane-wave PAW DFT in the DFT code gave the probabilities with which the face reflects each Bloch state at the Fermi level of a half-infinite crystal into each other one. Boltzmann's equation then gave what that costs a current along the face, with the crystal's own band velocities and one mean free path for all states. Nothing is fitted. Structures were relaxed in r²SCAN (with rVV10 under a sheet), in cells about 1 nm wide, but for steps and ordered layers. A learned potential first relaxed any defects and roughness, and annealed or melted any cover that was laid at random, which may have ordered. All methods share those structures. Faces and their endings were chosen by their geometry, and not by their energies. drift_lost is 0 for a face that keeps every electron's velocity along it, and 1 for a diffuse one, and it passes 1 where electrons are turned back. One minus it is the specularity that gives a thick film the same resistivity under Fuchs' boundary condition on this crystal's own Fermi surface. That isn't the one that the free-electron formula would fit, nor the share that keeps its wavevector. The added resistivity times the thickness is for one such face on a film that is much thicker than the mean free path, and doesn't depend on that path. Both are means over the current's directions in the face, unless one is named. A point defect's cross-section is the rise in drift_lost over the flat bare face's, times the area for each defect. The atoms are frozen. Left out are roughness on scales beyond the cell, any conduction by surface states or by a covering layer itself, collisions while an electron lingers at the face, and a thin film's own quantised bands. This method missed its lab check. The main method differed from 14 measured rises in resistivity of thin single-crystal films, of 6 elemental metals, by a factor of 1.8 on average (all too low), with a guessed roughness or cover and the other face diffuse. In the one magnet it was over fourfold too low. It differed from 12 measured effects of covering or roughening a face by a factor of 2.0 on average, and on differences between one metal's covers did hardly better than predicting none. Nearly all of those measurements are from one laboratory. No compound has a firm check. Earlier calculations of scattering at faces missed too. For adsorbates in eight small cells, a cutoff of 570 eV, a thicker slab and a denser self-consistent mesh each moved drift_lost by at most 1.5%, four times the summed k-points by at most 3% (but one bare face's by 7%), and a deeper and finer relaxation by at most 6%. Cells 1.5 times as wide moved it by at most 3% for four rough faces and by +13% for an oxidised one, and raised four lone adsorbates' cross-sections by 0 to 23%. A smearing of 0.2 eV can itself change a face's reflections. Quantum wave packets, in tight-binding models fitted to DFT, were run on wide unrelaxed films 4 to 10 nm thick, with a lifetime of 15 fs. Their rise over the bulk's resistivity was the following multiple of this model's for the same finite film: 1.07 to 1.4 for rough Cu(111) and Cu(100), 1.4 to 1.6 for rough Rh(111), 1.6 to 2.4 for rough Mo(100), 0.8 to 0.9 for flat Cu(111), 1.2 to 1.3 for flat Rh(111), and 1.6 to 1.9 for flat Mo(100). On flat Cu(100) they gave a rise of 2 to 4%, where this model gives under 0.5%."], "members": [{"member": "RuAl(100), ending in Al", "note": "Its own record has a doubt."}, {"member": "RuAl(110)", "note": "Its two samples' drift_lost differs by 0.06.", "r²SCAN": 0.668, "PBEsol": 0.674, "LAK": 0.676}]}, {"quantity": "one face's added resistivity times the film's thickness, in µΩ cm nm", "methods_and_checks": ["Plane-wave PAW DFT in the DFT code gave the probabilities with which the face reflects each Bloch state at the Fermi level of a half-infinite crystal into each other one. Boltzmann's equation then gave what that costs a current along the face, with the crystal's own band velocities and one mean free path for all states. Nothing is fitted. Structures were relaxed in r²SCAN (with rVV10 under a sheet), in cells about 1 nm wide, but for steps and ordered layers. A learned potential first relaxed any defects and roughness, and annealed or melted any cover that was laid at random, which may have ordered. All methods share those structures. Faces and their endings were chosen by their geometry, and not by their energies. drift_lost is 0 for a face that keeps every electron's velocity along it, and 1 for a diffuse one, and it passes 1 where electrons are turned back. One minus it is the specularity that gives a thick film the same resistivity under Fuchs' boundary condition on this crystal's own Fermi surface. That isn't the one that the free-electron formula would fit, nor the share that keeps its wavevector. The added resistivity times the thickness is for one such face on a film that is much thicker than the mean free path, and doesn't depend on that path. Both are means over the current's directions in the face, unless one is named. A point defect's cross-section is the rise in drift_lost over the flat bare face's, times the area for each defect. The atoms are frozen. Left out are roughness on scales beyond the cell, any conduction by surface states or by a covering layer itself, collisions while an electron lingers at the face, and a thin film's own quantised bands. This method missed its lab check. The main method differed from 14 measured rises in resistivity of thin single-crystal films, of 6 elemental metals, by a factor of 1.8 on average (all too low), with a guessed roughness or cover and the other face diffuse. In the one magnet it was over fourfold too low. It differed from 12 measured effects of covering or roughening a face by a factor of 2.0 on average, and on differences between one metal's covers did hardly better than predicting none. Nearly all of those measurements are from one laboratory. No compound has a firm check. Earlier calculations of scattering at faces missed too. For adsorbates in eight small cells, a cutoff of 570 eV, a thicker slab and a denser self-consistent mesh each moved drift_lost by at most 1.5%, four times the summed k-points by at most 3% (but one bare face's by 7%), and a deeper and finer relaxation by at most 6%. Cells 1.5 times as wide moved it by at most 3% for four rough faces and by +13% for an oxidised one, and raised four lone adsorbates' cross-sections by 0 to 23%. A smearing of 0.2 eV can itself change a face's reflections. Quantum wave packets, in tight-binding models fitted to DFT, were run on wide unrelaxed films 4 to 10 nm thick, with a lifetime of 15 fs. Their rise over the bulk's resistivity was the following multiple of this model's for the same finite film: 1.07 to 1.4 for rough Cu(111) and Cu(100), 1.4 to 1.6 for rough Rh(111), 1.6 to 2.4 for rough Mo(100), 0.8 to 0.9 for flat Cu(111), 1.2 to 1.3 for flat Rh(111), and 1.6 to 1.9 for flat Mo(100). On flat Cu(100) they gave a rise of 2 to 4%, where this model gives under 0.5%."], "members": [{"member": "RuAl(100), ending in Al", "note": "Its own record has a doubt."}, {"member": "RuAl(110)", "note": "Its two samples' drift_lost differs by 0.06.", "r²SCAN": 7.29, "PBEsol": 7.32, "LAK": 7.4}]}]}